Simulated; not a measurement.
{"subject": "A step of wet etching: the Ge–Si bond of GeH(SiH₃)₂–SiH₃, attacked in water by ClO⁻, as an oxidant, with 3 further water molecules", "context": "The cluster is a free molecule that stands for one site of SiGe, with no lattice to hold it. The etchant is met in alkaline hypochlorite. Clusters and etchants are crossed systematically, so this needn't be a workable etch, and one step's rate isn't a film's etch rate.", "cluster_smiles": "[SiH3][GeH:1]([SiH3])[SiH3:2]", "etchant_smiles": "[O-:3][Cl:4]", "numbered_atoms": "1 is the centre, 2 leaves it, and 3 or an atom like it attacks, and parts from 4. Protons on N, O, S and halogens are free to move, so the names are of the starting forms.", "total_charge": -1, "method": {"search": "A learned potential (OrbMol-v2), with a correction for the solvent that we fitted to DFT, searched at random for the complexes, intermediates and saddles, with protons passing directly or by way of the other molecules. It kept only paths on which the named etchant breaks the named bond, though a water may bind the centre too, and which leave the cluster's other bonds whole. So an attack by another of the molecules, on another bond or on a capping group may be faster. Most of that search ran on a quicker network that we taught to copy the potential, which then refined the lowest. All structures are closed shells, so no path by way of radicals, or of the solid's own electrons and holes, was searched.", "structures_and_vibrations": "B3LYP-D4 in PySCF, in a C-PCM continuum of water with SMD's radii (but at least 2 Å for metals), then converged the lowest candidates, followed each saddle downhill to both its ends by relaxations in short steps, and gave the vibrations, by differences of its forces. Its basis is def2-SVP on H to F, and def2-TZVP on heavier atoms without the main groups' f functions, with diffuse functions on N, chalcogens and halogens. Every structure, vibration and energy here is from DFT or beyond. ", "energies": "Final energies are single points by PySCF, in the def2-TZVPD basis with density fitting, in SMD's continuum of water at 25 °C, with SMD18's radii for Br and I and at least 2 Å for each metal. Elements past Kr have def2's scalar-relativistic core potentials, and there is no other relativity, no spin–orbit coupling and no counterpoise correction. The second continuum is C-PCM, with 1.2 times the van der Waals radii (1.32 Å for H, and at least 2.4 Å for metals) and no surface tensions. The values in a vacuum are on the same structures. There most ions with two or more negative charges don't bind their last electrons, which only the basis holds in. CCSD(T) is a composite estimate of its basis limit in a vacuum, with ωB97M-V's solvation energy added: Hartree–Fock in quadruple zeta, MP2's correlation extrapolated from triple and quadruple zeta (both by PySCF), and Psi4's DLPNO-CCSD(T) less its local MP2 in triple zeta, with its normal cut-offs, but for a tight one on pairs and looser ones on triples. The bases are jun-cc-pV(n+d)Z for H, B to F and Al to Cl, cc-pwCVnZ for the d block, and aug-cc-pwCVnZ less its highest diffuse shell for the heavier p block, with core potentials from Cu on. The d block's outer cores and the heavier p block's d shells are correlated, and other cores are frozen. On 14 small reactions of ours, the local approximation was 0.014 eV (0.6% of their mean size) from canonical CCSD(T) on average, and at most 0.04 eV (3%), and bound every complex a little too weakly.", "charges_and_bond_orders": "Charges, Wiberg's bond orders (both in intrinsic atomic orbitals) and frontier levels are ωB97M-V's in SMD. Atoms are numbered by their lines in that point's own structure, and angles are in degrees.", "free_energies": "A free energy adds to each method's energy the zero-point and thermal terms of a rigid rotor and harmonic oscillator, with Grimme's free-rotor entropy for soft modes, at 1 mol/L. Each state is the lowest arrangement that was found for it, with no symmetry number or entropy of conformers, so values are for one bond. Changes of conformer and of hydrogen bonds, the moves of protons away from an intermediate's centre or within the reactants' and products' complexes, and a metal's uptake of water are all taken to be fast.", "barriers_and_rates": "The barrier is the largest rise in free energy along the path, from the separate reactants, their complex, or any intermediate that is reached before that rise's top. B3LYP-D4, with estimated thermal terms, judges which minima off the path are so reached. But where such a minimum seemed deep enough to raise the barrier, and its way in lay within about 30 kJ/mol of that top, ωB97M-V at 25 °C settles it for all methods. Every method's barrier is along the path that is lowest by ωB97M-V, which needn't be its own lowest. Rates are Eyring's, with no tunnelling or recrossing. The continuum is that of pure water at 25 °C at every temperature, which is a rough stand-in for a hot or concentrated bath, and its own entropy is counted in the energy. Bringing molecules together costs a gas's entropy here, so a barrier from the separate reactants probably grows too fast with temperature, by roughly 15 kJ/mol in 100 K, and these rates give no reliable activation energy."}, "known_errors": "These calculations missed their check against measurements, in every method. On 31 measured rates of molecules in water, ωB97M-V's barriers are 13 kJ/mol (17%) off on average, which is over a hundredfold in rate. It orders 49 of 53 clearly different pairs of molecules' rates rightly, but its differences are about as far off as the measured ones are large. Against 19 etch rates of Si, Ge and their compounds, each taken as one site's barrier, it's 27 kJ/mol (30%) off, and orders only 16 of 21 clear pairs rightly, so it doesn't predict selectivities. Its 22 activation energies are 30 kJ/mol (51%) too low on average. No molecule tested an oxidation, fluoride's attack on Si, or any bond of Si or Ge but Si–O, and nothing tested HfO₂, ZrO₂, a low-k film or any III–V compound but AlN. For bonds of Ge, ωB97M-V rightly makes SiGe slower than Si in TMAH, but with a barrier 40 kJ/mol (46%) too high. That of Ge in H₂O₂ is 57 (83%) too high, which wrongly makes it slower than Si there, though it really etches far faster. The products' complex is the lowest oxidised form that was found, which may lie further steps beyond the last saddle. The search sought only the transfer of the oxidant's O, and not of its Cl, which may be much faster. In our own tests, three new searches in place of the one, with an earlier and less thorough way of following them up, moved 102 barriers by 4 kJ/mol (6%) on average, 13 of them by over 10, and by at most 26. Converging and vibrating the structures again in a triple-zeta basis on every atom moved 21 smaller cases' barriers by 1.2 kJ/mol (1.4%) on average, and by at most 4. The forces leave out the grid's response. Adding it, on a finer grid, moved 34 structures' free energies by 0.3 kJ/mol on average (0.4% of a typical barrier), and by at most 3.", "separate_reactants": {"about": "The zero of every level is the cluster alone at 1 mol/L, and the etchant together with its waters at 1 mol/L, each in the continuum.", "cluster": {"centre": "Ge2", "centre's_charge": -0.13, "centre's_neighbours": [{"atoms": "Ge2–Si4", "group": "SiH₃, which leaves", "length_ang": 2.391, "bond_order": 0.99, "charge": 0.45}, {"atoms": "Ge2–Si1", "group": "SiH₃", "length_ang": 2.391, "bond_order": 0.99, "charge": 0.45, "angle_from_the_leaving_atom": 110}, {"atoms": "Ge2–Si3", "group": "SiH₃", "length_ang": 2.391, "bond_order": 0.99, "charge": 0.45, "angle_from_the_leaving_atom": 110}, {"atoms": "Ge2–H8", "group": "H", "length_ang": 1.547, "bond_order": 0.97, "charge": -0.05, "angle_from_the_leaving_atom": 108}], "highest_filled_eV": -9.609, "lowest_empty_eV": 1.008}, "etchant_with_its_waters": {"molecules": "OCl⁻ + 3 H₂O", "highest_filled_eV": -9.177, "imaginary_modes_counted_as_real_per_cm": ["35i"]}}, "mechanism": "oxidation in several steps", "lowest_path_found": [{"point": "the reactants' complex", "molecules": "GeSi₃H₁₀ + OCl⁻ + 3 H₂O", "free_energy_at_25_C_kJ_per_mol": {"ωB97M-V": 36.8, "PBE0-D3(BJ)": 41.3, "r²SCAN-D4": 37.7, "LC-ωPBE-D3(BJ)": 41.4, "ωB97M-V in C-PCM": 36.6}, "energy_without_thermal_terms_by_ωB97M-V_kJ_per_mol": -31.5, "centre": "Ge2", "centre's_charge": -0.12, "centre's_neighbours": [{"atoms": "Ge2–Si4", "group": "SiH₃, which leaves", "length_ang": 2.385, "bond_order": 0.99, "charge": 0.46}, {"atoms": "Ge2–Si1", "group": "SiH₃", "length_ang": 2.393, "bond_order": 0.99, "charge": 0.44, "angle_from_the_leaving_atom": 111}, {"atoms": "Ge2–Si3", "group": "SiH₃", "length_ang": 2.385, "bond_order": 0.99, "charge": 0.46, "angle_from_the_leaving_atom": 112}, {"atoms": "Ge2–H13", "group": "H", "length_ang": 1.556, "bond_order": 0.95, "charge": -0.08, "angle_from_the_leaving_atom": 108}]}, {"point": "saddle 1", "what": "Between the two ends of its descents, Si4–O5 forms.", "unstable_mode_per_cm": "61i", "that_mode_mostly_changes": ["Si4–O5"], "free_energy_at_25_C_kJ_per_mol": {"ωB97M-V": 41.5, "PBE0-D3(BJ)": 43.9, "r²SCAN-D4": 39.8, "LC-ωPBE-D3(BJ)": 47.0, "ωB97M-V in C-PCM": 40.7}, "energy_without_thermal_terms_by_ωB97M-V_kJ_per_mol": -26.4, "centre": "Ge2", "centre's_charge": -0.13, "centre's_neighbours": [{"atoms": "Ge2–Si4", "group": "SiH₃(O), which leaves", "length_ang": 2.393, "bond_order": 0.96, "charge": 0.49}, {"atoms": "Ge2–Si1", "group": "SiH₃", "length_ang": 2.391, "bond_order": 0.99, "charge": 0.44, "angle_from_the_leaving_atom": 109}, {"atoms": "Ge2–Si3", "group": "SiH₃", "length_ang": 2.391, "bond_order": 0.99, "charge": 0.44, "angle_from_the_leaving_atom": 108}, {"atoms": "Ge2–H13", "group": "H", "length_ang": 1.543, "bond_order": 0.96, "charge": -0.06, "angle_from_the_leaving_atom": 116}], "other_changing_bonds": [{"atoms": "Si4–O5", "length_ang": 2.349, "bond_order": 0.15}], "other_imaginary_modes_counted_as_real_per_cm": ["14i"]}, {"point": "intermediate 1", "what": "an intermediate with the bond whole", "molecules": "GeSi₃H₁₀OCl⁻ + 3 H₂O", "free_energy_at_25_C_kJ_per_mol": {"ωB97M-V": 38.4, "PBE0-D3(BJ)": 40.1, "r²SCAN-D4": 31.8, "LC-ωPBE-D3(BJ)": 48.3, "ωB97M-V in C-PCM": 37.8}, "energy_without_thermal_terms_by_ωB97M-V_kJ_per_mol": -30.5, "centre": "Ge2", "centre's_charge": -0.16, "centre's_neighbours": [{"atoms": "Ge2–Si4", "group": "SiH₃(O), which leaves", "length_ang": 2.424, "bond_order": 0.89, "charge": 0.56}, {"atoms": "Ge2–Si1", "group": "SiH₃", "length_ang": 2.391, "bond_order": 0.99, "charge": 0.43, "angle_from_the_leaving_atom": 108}, {"atoms": "Ge2–Si3", "group": "SiH₃", "length_ang": 2.391, "bond_order": 1.0, "charge": 0.43, "angle_from_the_leaving_atom": 107}, {"atoms": "Ge2–H13", "group": "H", "length_ang": 1.548, "bond_order": 0.95, "charge": -0.07, "angle_from_the_leaving_atom": 120}]}, {"point": "saddle 2", "what": "Between the two ends of its descents, Ge2–O5 forms, Ge2–Si4 breaks and O5–Cl6 breaks.", "unstable_mode_per_cm": "259i", "that_mode_mostly_changes": ["O5–Cl6", "Ge2–O5", "Si4–O5"], "free_energy_at_25_C_kJ_per_mol": {"ωB97M-V": 51.5, "PBE0-D3(BJ)": 46.2, "r²SCAN-D4": 27.1, "LC-ωPBE-D3(BJ)": 70.9, "ωB97M-V in C-PCM": 50.8}, "energy_without_thermal_terms_by_ωB97M-V_kJ_per_mol": -17.2, "centre": "Ge2", "centre's_charge": -0.16, "centre's_neighbours": [{"atoms": "Ge2–Si4", "group": "SiH₃(O), which leaves", "length_ang": 2.48, "bond_order": 0.78, "charge": 0.63}, {"atoms": "Ge2–Si1", "group": "SiH₃", "length_ang": 2.392, "bond_order": 0.99, "charge": 0.43, "angle_from_the_leaving_atom": 105}, {"atoms": "Ge2–Si3", "group": "SiH₃", "length_ang": 2.392, "bond_order": 0.99, "charge": 0.43, "angle_from_the_leaving_atom": 106}, {"atoms": "Ge2–O5", "group": "O(Cl)(Si)", "length_ang": 2.758, "bond_order": 0.1, "charge": -0.68, "hydrogen_bonds_accepted": 2, "angle_from_the_leaving_atom": 41}, {"atoms": "Ge2–H13", "group": "H", "length_ang": 1.55, "bond_order": 0.94, "charge": -0.08, "angle_from_the_leaving_atom": 123}], "other_changing_bonds": [{"atoms": "Si4–O5", "length_ang": 1.853, "bond_order": 0.39}, {"atoms": "O5–Cl6", "length_ang": 1.827, "bond_order": 0.87}]}, {"point": "the products' complex", "molecules": "GeSi₃H₁₀O + Cl⁻ + 3 H₂O", "free_energy_at_25_C_kJ_per_mol": {"ωB97M-V": -373.5, "PBE0-D3(BJ)": -347.5, "r²SCAN-D4": -357.6, "LC-ωPBE-D3(BJ)": -362.7, "ωB97M-V in C-PCM": -382.8}, "energy_without_thermal_terms_by_ωB97M-V_kJ_per_mol": -449.2, "centre": "Ge2", "centre's_charge": 0.42, "centre's_neighbours": [{"atoms": "Ge2–Si4", "group": "SiH₃(O), which leaves", "length_ang": 3.226, "bond_order": 0, "charge": 1.0}, {"atoms": "Ge2–Si1", "group": "SiH₃", "length_ang": 2.387, "bond_order": 0.97, "charge": 0.43}, {"atoms": "Ge2–Si3", "group": "SiH₃", "length_ang": 2.389, "bond_order": 0.97, "charge": 0.44}, {"atoms": "Ge2–O5", "group": "O(Si)", "length_ang": 1.914, "bond_order": 0.56, "charge": -0.98, "hydrogen_bonds_accepted": 1}, {"atoms": "Ge2–H13", "group": "H", "length_ang": 1.533, "bond_order": 0.95, "charge": -0.07}]}], "barrier": {"at_25_C_kJ_per_mol": {"ωB97M-V": 51.5, "PBE0-D3(BJ)": 46.2, "r²SCAN-D4": 39.8, "LC-ωPBE-D3(BJ)": 70.9, "ωB97M-V in C-PCM": 50.8}, "range_over_the_methods_kJ_per_mol": 31.1, "that_range_as_percent_of_ωB97M-V's_barrier": 60, "by_ωB97M-V_it_runs": "from the separate reactants to saddle 2", "its_parts_by_ωB97M-V_kJ_per_mol": {"energy_in_a_vacuum": -71.9, "the_continuum": 54.6, "zero_point_energy": 10.3, "thermal_enthalpy": -2.1, "minus_T_times_entropy": 60.6}, "the_same_rise_by_the_structures'_B3LYP-D4_kJ_per_mol": 53.6}, "rates": [{"celsius": 25, "barrier_by_ωB97M-V_kJ_per_mol": 51.5, "log10_of_the_rate_per_second_with_1_mol_per_L_of_etchant": {"ωB97M-V": 3.8, "PBE0-D3(BJ)": 4.7, "r²SCAN-D4": 5.8, "LC-ωPBE-D3(BJ)": 0.4, "ωB97M-V in C-PCM": 3.9}, "log10_of_the_dilute_rate_constant_from_the_separate_reactants_by_ωB97M-V_L_per_mol_s": 3.8}, {"celsius": 80, "barrier_by_ωB97M-V_kJ_per_mol": 62.2, "log10_of_the_rate_per_second_with_1_mol_per_L_of_etchant": {"ωB97M-V": 3.7, "PBE0-D3(BJ)": 4.5, "r²SCAN-D4": 5.4, "LC-ωPBE-D3(BJ)": 0.8, "ωB97M-V in C-PCM": 3.8}}], "net_reaction": {"about": "That bond's reaction with the neutral reagent, between separate molecules in the continuum with no explicit water, each at 1 mol/L but for water, which is pure. The path's own products may differ from these, as by taking up water. Against eight measured equilibria, ωB97M-V's net reactions are 28 kJ/mol (109%) too favourable for the four in which HF replaces a borate's OH, and 6 (47%) off on average for the rest.", "smiles": "OCl + [SiH3][GeH]([SiH3])[SiH3] >> Cl + [SiH3][O][GeH]([SiH3])[SiH3]", "free_energy_at_25_C_kJ_per_mol": {"ωB97M-V": -325.8, "PBE0-D3(BJ)": -306.0, "r²SCAN-D4": -318.6, "LC-ωPBE-D3(BJ)": -322.8, "CCSD(T)": -325.1, "ωB97M-V in C-PCM": -327.4}, "energy_without_thermal_terms_by_ωB97M-V_kJ_per_mol": -328.2}, "starts_in_the_search": 9384, "series": ["Ge–SiH₃, with H or SiH₃ on the centre, in which what changes is the number of SiH₃ groups on the centre", "GeH–SiH₃, with SiH₃ or GeH₃ on the centre, in which what changes is the number of GeH₃ groups on the centre", "MH with three M′H₃ groups, one of which leaves, in which what changes is the elements M and M′", "GeH(SiH₃)₂–SiH₃ with each etchant"], "structures_ang": {"the separate cluster": ["Si 1.517 1.681 0.146", "Ge -0.335 0.299 -0.470", "Si 0.434 -1.801 -1.315", "Si -1.781 -0.033 1.405", "H 1.044 3.000 0.644", "H 2.298 1.022 1.225", "H 2.415 1.908 -1.017", "H -1.134 1.016 -1.584", "H 1.203 -2.516 -0.263", "H -0.711 -2.656 -1.726", "H 1.320 -1.600 -2.492", "H -2.950 -0.870 1.029", "H -2.279 1.270 1.921", "H -1.041 -0.719 2.496"], "the reactants' complex": ["Si 1.472 -1.296 1.128", "Ge -0.895 -1.639 1.035", "Si -2.063 0.231 1.944", "Si -1.602 -2.115 -1.192", "O -0.599 0.892 -0.753", "Cl -1.777 1.705 -1.671", "O 1.371 0.360 -2.400", "O 3.011 2.106 -0.955", "O 0.714 2.785 0.506", "H 2.064 -2.078 2.248", "H 1.802 0.134 1.347", "H 2.126 -1.740 -0.131", "H -1.196 -2.885 1.916", "H -3.120 0.720 1.026", "H -2.738 -0.164 3.216", "H -1.142 1.346 2.277", "H -0.514 -1.890 -2.175", "H -2.784 -1.307 -1.577", "H -1.996 -3.550 -1.300", "H 0.583 0.520 -1.787", "H 1.548 -0.590 -2.335", "H 2.552 1.440 -1.516", "H 2.291 2.411 -0.357", "H 0.174 2.056 0.060", "H 0.719 2.547 1.445"], "saddle 1": ["Si -2.911 1.334 0.152", "Ge -0.781 0.380 0.673", "Si -0.313 0.787 2.982", "Si -0.900 -1.986 0.332", "O 0.978 -1.533 -1.003", "Cl 1.645 -2.928 -1.719", "O 2.989 -0.212 0.115", "O 2.796 1.483 -2.152", "O 0.420 0.155 -2.970", "H -3.244 1.138 -1.285", "H -3.980 0.689 0.961", "H -2.941 2.795 0.433", "H 0.279 1.138 -0.152", "H 1.065 0.339 3.324", "H -1.267 0.038 3.843", "H -0.423 2.231 3.323", "H 0.107 -2.845 1.004", "H -1.391 -2.489 -0.974", "H -2.115 -2.237 1.209", "H 2.216 -0.737 -0.252", "H 2.634 0.226 0.903", "H 2.939 0.965 -1.329", "H 1.963 1.106 -2.512", "H -0.346 0.668 -2.674", "H 0.581 -0.505 -2.231"], "intermediate 1": ["Si -0.956 -3.030 0.069", "Ge -0.515 -0.737 0.583", "Si -1.368 -0.280 2.770", "Si -1.772 0.625 -0.979", "O 0.025 1.388 -1.352", "Cl 0.094 2.651 -2.538", "O 3.697 1.226 -0.491", "O 2.005 -0.293 -2.201", "O 1.446 2.475 0.714", "H -0.343 -3.408 -1.233", "H -0.416 -3.949 1.108", "H -2.421 -3.270 -0.031", "H 1.024 -0.588 0.670", "H -2.855 -0.331 2.771", "H -0.958 1.079 3.219", "H -0.879 -1.256 3.783", "H -1.871 0.274 -2.426", "H -2.226 2.002 -0.621", "H -3.065 -0.095 -0.542", "H 2.986 1.695 -0.003", "H 3.201 0.647 -1.110", "H 1.238 0.259 -1.904", "H 1.851 -1.158 -1.791", "H 1.210 1.995 1.522", "H 0.868 2.078 0.014"], "saddle 2": ["Si 0.788 -2.885 -0.783", "Ge 0.417 -0.522 -0.793", "Si 1.304 0.403 -2.813", "Si 1.838 0.376 1.031", "O 0.143 0.921 1.542", "Cl -0.002 1.871 3.097", "O -3.617 1.109 1.010", "O -1.892 -0.878 2.098", "O -1.421 2.621 0.009", "H 0.284 -3.541 -2.021", "H 2.241 -3.186 -0.669", "H 0.098 -3.515 0.376", "H -1.118 -0.318 -0.852", "H 0.776 -0.285 -4.024", "H 0.956 1.846 -2.925", "H 2.787 0.287 -2.835", "H 3.006 -0.260 0.251", "H 2.382 1.769 1.033", "H 2.083 -0.355 2.312", "H -2.925 1.684 0.619", "H -3.103 0.368 1.400", "H -1.113 -0.312 1.888", "H -1.822 -1.623 1.482", "H -0.796 2.028 0.490", "H -1.293 2.398 -0.925"], "the products' complex": ["Si -1.558 0.203 -1.374", "Ge 0.560 0.533 -0.325", "Si 2.336 1.389 -1.674", "Si 1.585 -2.457 -0.970", "O 1.102 -1.265 0.044", "Cl -0.340 3.306 -0.781", "O -0.256 -1.901 2.300", "O -1.870 2.711 1.960", "O -2.268 -0.030 2.414", "H -2.668 0.847 -0.633", "H -1.522 0.724 -2.763", "H -1.836 -1.261 -1.443", "H 0.549 1.024 1.128", "H 1.825 1.826 -2.996", "H 3.341 0.312 -1.905", "H 3.024 2.522 -1.006", "H 1.248 -2.114 -2.380", "H 0.903 -3.727 -0.610", "H 3.054 -2.675 -0.885", "H 0.291 -1.702 1.498", "H 0.348 -1.787 3.050", "H -1.400 2.858 1.111", "H -1.949 1.735 2.049", "H -1.536 -0.693 2.354", "H -2.965 -0.376 1.837"]}, "run_times": ["search by a learned potential (OrbMol-v2) plus a model of solvation (25 atoms): 536 s on 32 vCPUs (AMD EPYC).", "convergence of saddles, with the descents to their ends, by B3LYP-D4 in C-PCM water, in PySCF, 3 runs (25 atoms): 877 to 1,721 s each on 8 vCPUs (Intel Xeon).", "relaxation of the lowest candidates by B3LYP-D4 in C-PCM water, in PySCF, 3 runs (25 atoms): 389 to 502 s each on 8 vCPUs (AMD EPYC, Intel Xeon).", "vibrations by B3LYP-D4 in C-PCM water, in PySCF, 7 runs (14 to 25 atoms): 105 to 1,068 s each on 16 vCPUs (AMD EPYC).", "def2-TZVPD single points in PySCF, in four functionals in SMD water, and in ωB97M-V also in C-PCM and a vacuum, 12 runs (2 to 25 atoms): 9 to 859 s each on 4 vCPUs (AMD EPYC, Intel Xeon).", "search by a learned potential (OrbMol-v2) plus a model of solvation, 3 runs (11 to 15 atoms): 23 to 164 s each on 16 vCPUs (AMD EPYC).", "relaxation of the lowest candidates by B3LYP-D4 in C-PCM water, in PySCF, 5 runs (2 to 15 atoms): 16 to 232 s each on 4 vCPUs (AMD EPYC, Intel Xeon).", "vibrations by B3LYP-D4 in C-PCM water, in PySCF, 3 runs (2 to 11 atoms): 7 to 135 s each on 4 vCPUs (AMD EPYC).", "search by a learned potential (OrbMol-v2) plus a model of solvation, 2 runs (2 to 3 atoms): 9 to 51 s each on 4 vCPUs (AMD EPYC)."]}